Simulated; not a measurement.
{"formula": "KNaZnS2", "space_group": "C2/c", "property": "relaxed structure and formation energy", "method": {"name": "r²SCAN+rVV10", "program": "dft"}, "notes": ["A learned potential took the relaxation's first steps, and DFT finished it. No distortion of lower symmetry was looked for, except any that an order of spins or orbitals brings, so the crystal may be unstable against one.", "The hull is built from a list of measured and predicted phases of these elements, in the same method. Most of those were relaxed by a learned potential and then loosely by DFT, which in a few left the potential's cell as it was.", "The formation energy is relative to bcc K, bcc Na, hcp Zn and orthorhombic S₈.", "Our list of phases has no other structure of this formula, so none was compared.", "The gap in r²SCAN+rVV10 is typically 20 to 30% too narrow, by our tests."], "structure": {"cell": {"a": 8.36, "b": 11.111, "c": 6.434, "beta": 126.46}, "sites": [["K", "4e", 0, 0.1231, 0.25], ["Na", "4e", 0, 0.7664, 0.25], ["Zn", "4e", 0, 0.4946, 0.25], ["S", "8f", 0.1883, 0.3923, 0.1469]], "relaxed_in": "r²SCAN+rVV10", "before_relaxation": {"source": "a calculated one, made by putting other elements into a structure from the Materials Project or the Crystallography Open Database and relaxing it with the learned potential PET-OMat", "space_group": "C2/c", "cell": {"a": 8.397, "b": 11.496, "c": 6.534, "beta": 126.36}, "sites": [["K", "4e", 0, 0.1137, 0.25], ["Na", "4e", 0, 0.7616, 0.25], ["Zn", "4e", 0, 0.4932, 0.25], ["S", "8f", 0.1893, 0.3946, 0.1441]]}}, "values": {"formation_energy_eV_per_atom": -1.197, "energy_above_hull_meV_per_atom": 31, "cohesive_energy_eV_per_atom": 3.18, "band_gap_eV": 2.91, "gap_is_direct": true, "least_direct_gap_eV": 2.91, "density_g_per_cm3": 2.65, "volume_Å3_per_atom": 24.03, "magnetic_order": "none", "dimensions_of_bonding": 3, "is_polar": false, "nearest_neighbours_Å": {"Zn–S": 2.33, "Na–S": 2.67, "K–S": 3.14}, "neighbours": {"K": "6 S (2 at 3.14, 2 at 3.43 and 2 at 3.62 Å) and 2 Na at 3.44 Å", "Na": "4 S (2 at 2.67 and 2 at 2.71 Å) and 1 Zn at 3.02 Å [NaS₄ tetrahedron, angles 99 to 121°]", "Zn": "4 S (2 at 2.33 and 2 at 2.41 Å) and 1 Na at 3.02 Å [ZnS₄ tetrahedron, angles 95 to 122°]", "S": "2 Zn at 2.33 and 2.41 Å (85° apart), 2 Na at 2.67 and 2.71 Å and 3 K (1 at 3.14, 1 at 3.43 and 1 at 3.62 Å)"}, "shortest_distances_of_other_pairs_Å": {"Zn–Zn": 3.22, "Na–Na": 3.46, "K–Zn": 3.68}, "lowest_mixture_of_other_formulas": [{"formula": "K2ZnS2", "space_group": "Ibam", "share_of_atoms": 0.5, "formation_energy_eV_per_atom": -1.273, "structure_is_from": "the Materials Project"}, {"formula": "Na4Zn3S5", "space_group": "Pnma", "share_of_atoms": 0.343, "formation_energy_eV_per_atom": -1.152, "structure_is_from": "the Materials Project"}, {"formula": "Na6ZnS4", "space_group": "P6_3mc", "share_of_atoms": 0.157, "formation_energy_eV_per_atom": -1.247, "structure_is_from": "the Materials Project"}], "energy_above_that_mixture_meV_per_atom": 31}, "notes_on_the_results": {"notes": ["Through its 4 S, Na shares edges with 2 Na and 1 Zn, and corners with 6 Zn. Through its 4 S, Zn shares edges with 1 Na and 2 Zn, and corners with 6 Na. That count leaves out K.", "No moments survive from a start with parallel spins.", "The band gap is direct, at Γ."], "on_the_method": {"known_error": "On compounds with a large volume per atom in our tests, it missed measured formation enthalpies by 0.06 eV per atom and volumes by 1.7% on average. Its competing phases and elements may have used any of our builds. Put on one zero, their energies agreed within 0.13 meV per atom in nine of ten, but about one magnetic run in fifty ended in another state."}}, "run_times": {"relaxation_and_ground_state": ["The learned potential PET-MAD, first guess at the structure, which DFT may not use (10 atoms): 20 s on 4 vCPUs (AMD EPYC).", "r²SCAN+rVV10 single point (10 atoms, 36 k-points, spin-polarised): 10 s on 4 vCPUs (AMD EPYC).", "r²SCAN+rVV10 single point (10 atoms, 168 k-points): 6 s on 16 vCPUs (Intel Xeon).", "r²SCAN+rVV10 relaxation (10 atoms, 36 k-points, 7 steps): 7 s on 16 vCPUs (Intel Xeon).", "r²SCAN+rVV10 single point with band energies (10 atoms, 36 k-points, bands at 92 k-points): 9 s on 16 vCPUs (Intel Xeon).", "r²SCAN+rVV10 single point with band energies (10 atoms, 36 k-points, bands at 5 k-points): 6 s on 4 vCPUs (AMD EPYC).", "Together these used 8.3 vCPU-minutes."]}}